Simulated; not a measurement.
{"formula": "La6Co13Bi", "space_group": "I4/mcm", "property": "relaxed structure and formation energy", "method": {"name": "r²SCAN", "program": "dft", "known_error": "On magnetic metals in our tests, it missed measured formation enthalpies by 0.08 eV per atom and volumes by 2% on average. Its competing phases and elements may have used any of our builds. Put on one zero, their energies agreed within 0.13 meV per atom in nine of ten, but about one magnetic run in fifty ended in another state."}, "notes": ["A learned potential took the relaxation's first steps, and DFT finished it. No distortion of lower symmetry was looked for, except any that an order of spins or orbitals brings, so the crystal may be unstable against one.", "The values with spin–orbit coupling rest on a further run, with no atom moved and the spins started along c. All the others leave it out.", "The hull is built from a list of measured and predicted phases of these elements, in the same method. Most of those were relaxed by a learned potential and then loosely by DFT, which in a few left the potential's cell as it was.", "In our tests the cohesive energies of 22 transition metals missed by 0.4 eV per atom on average, and a compound carries its elements' errors in proportion.", "Without spin–orbit coupling, which lowers free atoms of Tl, Pb, Bi and Po, the cohesive energy is too high.", "The states at the Fermi level are averaged over about 0.1 eV.", "A label such as La1 counts that element's sites, in the structure's order.", "The formation energy is relative to double hcp La, ferromagnetic fcc Co (lower in r²SCAN than its usual form) and rhombohedral Bi.", "Our list of phases has no other structure of this formula, so none was compared.", "r²SCAN puts the magnetic metals Cr, Fe and Co too low in energy beside many of their compounds, so one that has been made can seem unstable, most of all where that element is among its competing phases. In our tests, the formation energies of CoSb, Co₂P, Zr₂Co, HfCo₂, FeGe, FeSi and Cr₃Si lay about 0.1 to 0.2 eV per atom above measured ones, but those of Pt's alloys with Cr or Fe (CrPt₃, FePt, FePt₃ and Fe₃Pt) lay about as far below.", "r²SCAN can give a metal moments that are too large, or that the real one lacks, and can choose the wrong order."], "structure": {"cell": {"a": 7.995, "c": 23.976}, "sites": [["La", "8f", 0, 0, 0.1011], ["La", "16l", 0.1539, 0.6539, 0.1807], ["Co", "4d", 0, 0.5, 0], ["Co", "16k", 0.0636, 0.2108, 0], ["Co", "16l", 0.1133, 0.6133, 0.4146], ["Co", "16l", 0.1787, 0.6787, 0.0539], ["Bi", "4a", 0, 0, 0.25]], "relaxed_in": "r²SCAN", "before_relaxation": {"source": "a calculated one from the Materials Project", "space_group": "I4/mcm", "cell": {"a": 8.11, "c": 23.275}, "sites": [["La", "8f", 0, 0, 0.0993], ["La", "16l", 0.1596, 0.6596, 0.1787], ["Co", "4d", 0, 0.5, 0], ["Co", "16k", 0.0652, 0.2131, 0], ["Co", "16l", 0.1143, 0.6143, 0.412], ["Co", "16l", 0.1767, 0.6767, 0.0557], ["Bi", "4a", 0, 0, 0.25]]}}, "values": {"formation_energy_eV_per_atom": -0.152, "energy_above_hull_meV_per_atom": 19, "cohesive_energy_eV_per_atom": 4.52, "band_gap_eV": 0.0, "states_at_fermi_level_per_eV_per_atom": 0.7, "unenhanced_sommerfeld_coefficient_mJ_per_K2_per_mol_of_atoms": 1.66, "density_g_per_cm3": 7.84, "volume_Å3_per_atom": 19.16, "magnetic_order": "ferromagnetic", "kind_of_order_is_decided_in_this_method": true, "net_moment_μB_per_formula_unit": 20.27, "formation_energy_with_spin_orbit_eV_per_atom": -0.15, "band_gap_with_spin_orbit_eV": 0.0, "states_at_fermi_level_with_spin_orbit_per_eV_per_atom": 0.72, "dimensions_of_bonding": 3, "is_polar": false, "nearest_neighbours_Å": {"Co–Co": 2.37, "La–Co": 3.0, "La–Bi": 3.45}, "neighbours": {"La1": "12 Co (4 at 3.00, 4 at 3.15 and 4 at 3.24 Å), 1 Bi at 3.57 Å and 4 La at 3.58 Å", "La2": "4 Co (1 at 3.05, 2 at 3.14 and 1 at 3.49 Å), 2 Bi at 3.45 Å and 4 La (1 at 3.48, 2 at 3.58 and 1 at 3.97 Å)", "Co1": "12 Co (4 at 2.37, 4 at 2.40 and 4 at 2.42 Å) [icosahedron]", "Co2": "10 Co at 2.37 to 2.55 Å and 2 La at 3.00 Å [distorted icosahedron]", "Co3": "7 Co at 2.42 to 2.56 Å and 5 La (2 at 3.14, 2 at 3.24 and 1 at 3.49 Å) [icosahedron]", "Co4": "9 Co at 2.40 to 2.58 Å and 3 La (1 at 3.05 and 2 at 3.15 Å) [icosahedron]", "Bi": "10 La (8 at 3.45 and 2 at 3.57 Å)"}, "lowest_mixture_of_other_formulas": [{"formula": "LaCo3", "space_group": "R-3m", "share_of_atoms": 0.54, "formation_energy_eV_per_atom": -0.036, "structure_is_from": "Alexandria"}, {"formula": "La3CoBi", "space_group": "Pnma", "share_of_atoms": 0.25, "formation_energy_eV_per_atom": -0.593, "structure_is_by_analogy": true}, {"formula": "LaCo13", "space_group": "Fm-3c", "share_of_atoms": 0.21, "formation_energy_eV_per_atom": -0.012, "structure_is_from": "the Materials Project"}], "energy_above_that_mixture_meV_per_atom": 19}, "notes_on_the_results": {"notes": ["The relaxed crystal is itself among the listed phases, one from the Materials Project, and the Materials Project or the COD lists a sample in its space group."]}, "run_times": {"relaxation_and_ground_state": ["The learned potential PET-OMat, first guess at the structure, which DFT may not use (40 atoms): 8 s on 4 vCPUs (Intel Xeon).", "r²SCAN single point, 10 runs (40 atoms): from 34 s (75 k-points, light settings) to 19 min (75 k-points, spin-polarised, light settings) on 4 vCPUs, summing to 47 min.", "r²SCAN single point, 3 runs (80 atoms, 32 k-points, spin-polarised, light settings): 5 to 7 s each on one H100 GPU, summing to 19 s.", "r²SCAN single point, 7 runs (spin-polarised): from 85 s (40 atoms, 200 k-points) to 3.3 min (80 atoms, 100 k-points) on 16 vCPUs, summing to 15 min.", "r²SCAN relaxation, 3 runs (spin-polarised, 7 steps): from 2.7 min (40 atoms, 75 k-points) to 7.7 min (80 atoms, 32 k-points) on 16 vCPUs (AMD EPYC), summing to 14 min.", "r²SCAN single point, with its SCF unconverged, 6 runs (40 atoms, 75 k-points, spin-polarised, light settings): 12 to 52 min each on 4 vCPUs, summing to 2.9 h.", "r²SCAN single point, with its SCF unconverged, 8 runs (spin-polarised, light settings): from 5.3 min (40 atoms, 75 k-points) to 31 min (80 atoms, 32 k-points) on 16 vCPUs, summing to 2.2 h.", "r²SCAN single point, 10 runs (spin-polarised, light settings): from 6.8 min (40 atoms, 75 k-points) to 96 min (80 atoms, 32 k-points) on 32 vCPUs, summing to 5.3 h.", "r²SCAN single point, 6 runs (spin-polarised, light settings): from 69 s (40 atoms, 75 k-points) to 9.2 min (80 atoms, 32 k-points) on one H100 GPU, summing to 20 min.", "r²SCAN single point with band energies (40 atoms, 200 k-points, bands at 38 k-points, spin-polarised): 3.0 min on 16 vCPUs (Intel Xeon).", "r²SCAN single point with density of states (40 atoms, 32 k-points, 256-point k-mesh for the density of states, spin-polarised): 5 s on one H100 GPU.", "r²SCAN+SOC single point with density of states (40 atoms, 32 k-points, 256-point k-mesh for the density of states): 66 min on 16 vCPUs (AMD EPYC).", "Together these used 247 vCPU-hours and 20 min of an H100."]}}